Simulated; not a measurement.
{"formula": "FeTi3S6", "space_group": "P-31c", "property": "magnetic ground state among collinear orders", "method": {"name": "r²SCAN", "program": "dft", "known_error": "On metals of V to Ni other than oxides and halides in our tests, it told rightly whether a magnet has a net moment or is an antiferromagnet in 82 of 96, made strong magnets' net moments 14% too large on average, and gave moments to 13 of 22 that have no magnetic order. Its competing phases and elements may have used one too. Put on one zero, their energies agreed within 0.13 meV per atom in nine of ten, but about one magnetic run in fifty ended in another state."}, "notes": ["The moments are spins alone, and a site's is that within a sphere whose radius is about 0.4 of its atom's shortest bond.", "A label such as Ti2 counts that element's sites, in the structure's order.", "A real form can lie above another if it is made at high pressure or temperature. DFT can also misrank two forms, as r²SCAN puts rutile above anatase, and hcp Co above bcc.", "r²SCAN can give a metal moments that are too large, or that the real one lacks, and can choose the wrong order."], "caution": "Some of these results are doubtful; see the notes after them.", "structure": {"cell": {"a": 6.029, "c": 11.458}, "sites": [["Fe", "2b", 0, 0, 0], ["Ti", "2c", "1/3", "2/3", 0.25], ["Ti", "4f", "1/3", "2/3", 0.4986], ["S", "12i", 0.0051, 0.3383, 0.1235]], "relaxed_in": "r²SCAN", "starting_structure": "a calculated one from the Materials Project"}, "values": {"magnetic_order": "antiferromagnetic", "kind_of_order_is_decided_in_this_method": true, "net_moment_μB_per_formula_unit": 0.0, "site_moments_μB": {"Fe": [3.38, -3.38], "Ti2": [0.3, -0.3], "S": [0.05, -0.05]}, "list_of_orders_from_another_structure_or_filling": [{"order": "the ground state's order (spins opposed in all of the Fe–Fe pairs at 5.74 Å and none at 6.01 Å)", "energy_meV_per_magnetic_atom": -15.9}, {"order": "spins opposed in all of the Fe–Fe pairs at 5.74 Å and 2/3 at 6.01 Å", "energy_meV_per_magnetic_atom": -10.2}, {"order": "parallel spins", "energy_meV_per_magnetic_atom": 0}, {"order": "spins opposed in half of the Fe–Fe pairs at 5.74 Å and 2/3 at 6.01 Å", "energy_meV_per_magnetic_atom": 0.6}]}, "measured": ["Measured on FeTi3S6 (phase not stated): saturation moment per atom 0.21 μB (saturation moment, per intercalated metal atom)."], "ground_state": {"method": "r²SCAN", "program": "dft", "energy_above_hull_meV_per_atom": 52}, "notes_on_the_results": {"notes": ["By their coarse meshes of k-points, the list's energies can be several meV off.", "The runs in the list of orders had another structure, spin state or filling of the orbitals than the ground state, so their energies don't measure the coupling of its spins.", "The crystal lies 52 meV per atom above another structure of this formula, one from the Materials Project in space group R-3.", "Spins are opposed in all of the Fe–Fe pairs at 5.73 Å and in none at 6.03 Å. The spins form alternating (001) layers, 5.7 Å apart.", "This is the lowest state found from nine collinear starts. The list's distances and energies, per Fe, are from rougher runs with fewer k-points, on the structure to which parallel spins first relaxed. With the two compared states relaxed and with the full k-points, this state lies 14.4 meV per Fe below parallel spins. The list leaves out further states, from +3.5 up.", "Parallel spins gain 20 meV per Fe on leaving the crystal's symmetry, under which the electrons share a degenerate level's orbitals equally. That comes from filling some of those orbitals rather than others, together with the distortion, and mostly from the filling if the atoms hardly move. The comparison of the orders allows for it.", "A distortion to a lower symmetry strains the crystal by up to 0.7% and shifts atoms by up to 0.07 Å, which is averaged out in the structure that is given. Before that averaging, Fe has 6 S (2 at 2.44, 2 at 2.48 and 2 at 2.49 Å).", "The ground state's bands, in r²SCAN, touch or overlap only slightly, and that functional can close a real gap."]}}